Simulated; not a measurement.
{"formula": "Rb2K4AuO", "space_group": "P1", "property": "electric field gradients and quadrupole couplings", "method": {"name": "r²SCAN", "program": "dft", "known_error": "These runs use's own PAW data, which differ from the ground state's."}, "notes": ["The gradients are for atoms at rest. Vzz is the tensor's principal value of largest size. A coupling is the size of eQVzz/h, for the isotope's tabulated quadrupole moment Q (Stone, IAEA, INDC(NDS)-0833, 2021). A site's number counts its element's sites in the structure's order.", "Spin–orbit coupling is left out, which can move the gradients at and beside Au. In our tests it moved some heavy elements' by next to nothing, and Bi's in Bi₂Se₃ by over half."], "caution": "Some of these results are doubtful; see the notes after them.", "structure": {"cell": {"a": 7.794, "b": 7.95, "c": 8.254, "alpha": 58.7, "beta": 62.47, "gamma": 83.94}, "sites": [["Rb", "1a", 0, 0, 0], ["Rb", "1a", 0.1376, 0.57, 0.5468], ["K", "1a", -0.0078, 0.4008, 0.1134], ["K", "1a", 0.5132, 0.1013, 0.3415], ["K", "1a", 0.6473, 0.6368, 0.8894], ["K", "1a", 0.6644, 0.2404, 0.7759], ["Au", "1a", 0.0182, 0.025, 0.5458], ["O", "1a", 0.8142, 0.3228, 0.9556]], "relaxed_in": "r²SCAN", "starting_structure": "a calculated one from the Alexandria database"}, "values": {"sites": {"Rb1": {"Vzz_1e21_V_per_m2": -7.59, "asymmetry": 0.23, "isotope": "87Rb", "quadrupole_coupling_size_MHz": 24.5, "highest_NQR_line_MHz": 12.4}, "Rb2": {"Vzz_1e21_V_per_m2": -7.27, "asymmetry": 0.29, "isotope": "87Rb", "quadrupole_coupling_size_MHz": 23.5, "highest_NQR_line_MHz": 11.9}, "K1": {"Vzz_1e21_V_per_m2": -4.34, "asymmetry": 0.21, "isotope": "39K", "quadrupole_coupling_size_MHz": 6.33, "highest_NQR_line_MHz": 3.19}, "K2": {"Vzz_1e21_V_per_m2": -4.43, "asymmetry": 0.14, "isotope": "39K", "quadrupole_coupling_size_MHz": 6.47, "highest_NQR_line_MHz": 3.24}, "K3": {"Vzz_1e21_V_per_m2": -3.86, "asymmetry": 0.32, "isotope": "39K", "quadrupole_coupling_size_MHz": 5.63, "highest_NQR_line_MHz": 2.86}, "K4": {"Vzz_1e21_V_per_m2": -3.99, "asymmetry": 0.36, "isotope": "39K", "quadrupole_coupling_size_MHz": 5.82, "highest_NQR_line_MHz": 2.97}, "Au": {"Vzz_1e21_V_per_m2": 2.38, "asymmetry": 0.6, "Vzz_axis": "towards a neighbouring Rb", "isotope": "197Au", "quadrupole_coupling_size_MHz": 31.5, "highest_NQR_line_MHz": 16.7}, "O": {"Vzz_1e21_V_per_m2": 0.46, "asymmetry": 0.34, "isotope": "17O", "quadrupole_coupling_size_MHz": 0.282, "highest_NQR_line_MHz": 0.083}}}, "ground_state": {"method": "r²SCAN", "program": "dft", "energy_above_hull_meV_per_atom": 31, "magnetic_order": "none"}, "notes_on_the_results": {"notes": ["At Au, a coarser mesh of k-points changes the gradient by 9%.", "By Löwdin's projections in the DFT code, Au's d orbitals hold 9.95 electrons, and dxy + dx²−y² − (dxz + dyz)/2 − dz² is 0.00, with z along the axis of Vzz. These counts move charge from anions to cations, so they compare only between sites with like neighbours, and to about 0.03 electron. A positive imbalance makes Vzz more positive, but uneven p orbitals, which aren't counted, often outweigh it.", "The gradient at Au is less sure than the known error says. Those of linear gold(I) were 11 to 38% too small, and those of square-planar gold(III) up to 1.9 mm/s off, most of all where the measured one is near zero.", "At Rb1, Rb2, K1, K2, K3, K4 and O, a coarser mesh of k-points may change the gradient by up to a quarter, or by 0.04 × 10²¹ V/m² where it is small."]}, "run_times": {"this_property": ["r²SCAN single point with electric field gradients (8 atoms, 1,210 k-points): 4.7 min on 16 vCPUs (Intel Xeon).", "r²SCAN single point with electric field gradients on a coarser k-mesh as a check (8 atoms, 8×8×8 k-mesh): 5.0 min on 4 vCPUs (Intel Xeon).", "r²SCAN single point (8 atoms, 288 k-points): 53 s on 16 vCPUs (Intel Xeon).", "Together these used 1.8 vCPU-hours."]}}